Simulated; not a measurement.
{"formula": "Na4Pt3O8", "space_group": "R-3m", "property": "orbital make-up of the electronic states", "method": {"name": "r²SCAN, with Löwdin's projections of the states", "program": "our DFT code", "known_error": "In our tests on 61 crystals, our DFT code and VASP agreed within 0.05 eV on a centre and 1 point on a share nine times in ten, but another choice of orbitals often changes a share by 10 to 60% of itself, and typically moves a centre by 0.1 eV, or by 0.3 for an early metal's d and 0.7 for a metal's p."}, "notes": ["Our DFT code projects the states on free atoms' orbitals, made orthogonal by Löwdin's method, and our own script averages over energy, so counts and shares are approximate.", "A shell's centre is the mean energy of the middle 80% of its filled states, over all its element's atoms, and its marks are the means around their 10% and 90% points. Its count includes its share of the bonds, so a formally empty shell has one too.", "What a shell has below the lowest energy that is counted, as in the 2s bands of N, O and F, is left out, so its count can be short.", "Energies are from the valence-band top, and states are counted down to −12 eV. A shell may have gaps between its marks, so its centre is a mean and needn't be a level. Weight in a distant band can pull a mark far out, and the centre too.", "The shares of the highest filled and the lowest empty state are means over any states that are degenerate with them. Those within 0.3 eV can differ, since a flatter band nearby can outweigh that state.", "The rest of the states lies in shells that aren't named, such as most elements' outer s, or in no orbital, as between the atoms. Most metals' empty p shells aren't projected on, so their neighbours' counts and shares take in part of that weight.", "These states are calculated without spin–orbit coupling, which would split Pt 5d.", "The remaining notes are on the crystal's structure and ground state.", "In our tests on compounds of Rh, Ir, Pd, Pt or Au with oxygen or a halogen, the gap in r²SCAN was typically 30 to 50% narrower than HSE06's, which may itself be too wide."], "structure": {"cell": {"a": 6.211, "c": 16.969}, "sites": [["Na", "3a", 0, 0, 0], ["Na", "3b", 0, 0, 0.5], ["Na", "6c", 0, 0, 0.3544], ["Pt", "9d", 0.5, 0, 0.5], ["O", "6c", 0, 0, 0.2224], ["O", "18h", 0.1523, 0.8477, 0.1012]], "relaxed_in": "r²SCAN", "starting_structure": "a calculated one from the Alexandria database"}, "values": {"filled_shells": {"Pt 5d": {"electrons_per_atom": 7.7, "centre_eV": -3.98, "lower_mark_eV": -7.2, "upper_mark_eV": -1.0}, "O 2p": {"electrons_per_atom": 5.0, "centre_eV": -3.76, "lower_mark_eV": -7.0, "upper_mark_eV": -1.0}}, "shares_within_0.3_eV_of_the_valence_band_top_percent": {"O 2p": 56, "Pt 5d": 40, "the rest": 4}, "shares_within_0.3_eV_of_the_conduction_band_bottom_percent": {"Pt 5d": 53, "O 2p": 33, "the rest": 15}, "shares_of_the_highest_filled_state_percent": {"O 2p": 60, "Pt 5d": 38, "the rest": 2}, "shares_of_the_lowest_empty_state_percent": {"Pt 5d": 51, "O 2p": 28, "the rest": 21}}, "ground_state": {"method": "r²SCAN", "program": "our DFT code", "energy_above_hull_meV_per_atom": 42, "magnetic_order": "none"}, "run_times": {"this_property": ["Our DFT code, r²SCAN single point with density of states (15 atoms, 5×5×5 k-mesh, 11×11×11 k-mesh for the density of states): 13 s on 16 vCPUs (Intel Xeon)."]}}